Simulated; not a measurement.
{"formula": "SrCuSeF", "space_group": "P4/nmm", "property": "vacancy", "of": {"defect": "F vacancy", "charge": 0}, "method": {"name": "r²SCAN supercell, relaxed in a fixed cell", "program": "dft", "known_error": "In 25 pure metals the vacancy's energy was 0.3 eV from the measured one on average and up to 1.1 eV off, and five vacancies other than O's in compounds with a gap were 0.2 to 1.1 eV too low; no alloy or metallic compound was checked, and of magnetic compounds only two oxides, whose O vacancies were 0.3 and 0.9 eV too high."}, "notes": ["It is in a supercell of 64 atoms that repeats every 11.5 Å.", "In the compound the chemical potential of F is at most its element's, and wherever it is lower, the vacancy costs less by as much.", "Only the neutral defect was calculated, though in a crystal with a gap a charged one may cost less.", "The remaining notes are on the crystal's structure and ground state.", "r²SCAN puts Cu's and Ag's filled d levels too high, so such a compound's gap is typically 0.6 to 1.1 eV too narrow, and can close."], "structure": {"origin_choice": 2, "cell": {"a": 4.05, "c": 8.846}, "sites": [["Sr", "2c", 0.25, 0.25, 0.3392], ["Cu", "2a", 0.75, 0.25, 0], ["Se", "2c", 0.25, 0.25, 0.8318], ["F", "2b", 0.75, 0.25, 0.5]], "relaxed_in": "r²SCAN", "starting_structure": "a calculated one from the Materials Project"}, "values": {"formation_energy_with_its_atom_put_in_its_element_eV": 6.79, "the_same_with_no_atom_moved_eV": 6.8, "element_as": "F₂ molecules", "change_of_net_moment_muB": 1.0}, "ground_state": {"method": "r²SCAN", "program": "dft", "energy_above_hull_meV_per_atom": 0, "magnetic_order": "none"}, "notes_on_the_results": {"notes": ["Relaxing moves the nearest atoms: 4 Sr by 0.03 Å outwards; 4 F by under 0.01 Å.", "The crystal's gap in r²SCAN is 1.75 eV, and the vacancy leaves 1.0 electrons in it, about 1.0 eV above the valence band.", "A learned potential (PET-OMat) gave DFT its first guess, and found no other low minimum by pushing the atoms around this vacancy."]}, "run_times": {"this_property": ["The learned potential PET-OMat, relaxations of a supercell with a vacancy (63 atoms, 1 defect position): 36 s on 16 vCPUs (AMD EPYC).", "r²SCAN relaxation in a fixed cell, 3 runs (2×2×2 k-mesh): from 22 s (64 atoms, 3 steps) to 32 s (63 atoms, spin-polarised, 4 steps) on 16 vCPUs (AMD EPYC), summing to 79 s.", "r²SCAN single point, 4 runs (63 atoms, spin-polarised): from 27 s (2×2×2 k-mesh) to 45 s (16 k-points) on 16 vCPUs (AMD EPYC), summing to 2.1 min.", "r²SCAN single point (8 atoms, 128 k-points): 7 s on 4 vCPUs (AMD EPYC).", "r²SCAN single point (8 atoms, 64 k-points): 6 s on 4 vCPUs (AMD EPYC).", "Together these used 66 vCPU-minutes.", "Its runs, timed or not, include those on the perfect crystal, but not any shared ones behind its element's energy."]}}